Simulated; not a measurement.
{"formula": "Li2CdIrF8", "space_group": "Cmmm", "property": "effective masses", "method": {"name": "r²SCAN without spin–orbit coupling or phonons, as the bare bands' conductivity masses, averaged over each edge's carriers at 300 K", "program": "The DFT code and BoltzTraP2 26.3.1"}, "notes": ["A carrier's mass is the harmonic mean over directions.", "The distance to the next band is the least at one k-point, among the states within 0.1 eV of the edge.", "A density-of-states mass is that of one band with both spins which would hold as many carriers.", "Spin–orbit coupling on its heavy atoms can change the masses markedly.", "The moments are held in their order, which a real crystal may have lost at 300 K. Another order, even of nearly the same energy, can halve or double a heavy mass.", "Values are capped at 50 mₑ. A heavier mass is only rough, and the interpolation's noise can make it far too light.", "Coordinates of k are in the reciprocal axes of the conventional cell.", "The remaining notes are on the crystal's structure and ground state.", "The magnetic orders were compared without spin–orbit coupling, which is strong on Ir, and can change which is lowest.", "r²SCAN can choose the wrong magnetic order, or give one to a crystal that really has none."], "caution": "Some of these results are doubtful; see the notes after them.", "values": {"electron_mass_mₑ": "over 50", "electron_masses_by_direction_mₑ": {"along b": 29, "along a": "over 50", "along c": "over 50"}, "electron_density_of_states_mass_mₑ": 23, "effective_density_of_conduction_states_at_300_K_per_cm3": 2.7e+21, "conduction_bottom_at": "zone-boundary point k = (0.5, 0.5, 0)", "distance_to_the_next_conduction_band_of_its_spin_eV": 2.57, "distance_to_the_conduction_bottom_of_the_other_spin_eV": 2.28, "hole_mass_mₑ": 7.8, "hole_masses_by_direction_mₑ": {"along b": 4.2, "along a": 6.8, "along c": "over 50"}, "hole_density_of_states_mass_mₑ": 5.7, "effective_density_of_valence_states_at_300_K_per_cm3": 3.4e+20, "valence_top_at": "Γ", "distance_to_the_next_valence_band_of_its_spin_eV": 0.43, "distance_to_the_valence_top_of_the_other_spin_eV": 0.3}, "structure": {"cell": {"a": 6.471, "b": 6.703, "c": 6.74}, "sites": [["Li", "4k", 0, 0, 0.2188], ["Cd", "2b", 0.5, 0, 0], ["Ir", "2c", 0.5, 0, 0.5], ["F", "4i", 0, 0.1858, 0], ["F", "4j", 0, 0.2144, 0.5], ["F", "8o", 0.2979, 0, 0.2829]], "relaxed_in": "r²SCAN", "starting_structure": "a calculated one from the Alexandria database"}, "ground_state": {"method": "r²SCAN", "program": "dft", "energy_above_hull_meV_per_atom": 59, "magnetic_order": "ferromagnetic", "kind_of_order_is_decided_in_this_method": false}, "notes_on_the_results": {"notes": ["Electrons, whose edge lies at the zone-boundary point k = (0.5, 0.5, 0): 28.9 mₑ along b, 280 along a and 1700 along c, with a harmonic mean of 78. Their density-of-states mass, that of one band with both spins which would hold as many carriers as all their valleys do, is 22.7 mₑ. At the edge's own wavevector, the next band of its spin lies 2.84 eV higher. Among the states within 0.1 eV of the edge, that vertical distance falls to about 2.57 eV. The other spin's edge lies about 2.28 eV higher.", "Holes, whose edge lies at Γ: 4.23 mₑ along b, 6.75 along a and 670 along c, with a harmonic mean of 7.77. Their density-of-states mass, that of one band with both spins which would hold as many carriers as all their valleys do, is 5.73 mₑ. At the edge's own wavevector, the next band of its spin lies 0.67 eV lower. Among the states within 0.1 eV of the edge, that vertical distance falls to about 0.43 eV. The other spin's edge lies about 0.30 eV lower.", "The gap of these bands, 0.48 eV, is well under HSE06's, 2.08, so their edges may be other states than the real ones, or have other shapes.", "The remaining notes are on the crystal's structure and ground state.", "The magnetic order is undecided, since the lowest states are too close to rank with confidence.", "Without a U, the gap in r²SCAN of a compound with moments on an open d shell can be several times too narrow."], "on_the_method": {"known_error": "We have no test on magnets or on bands as narrow as its electrons' and holes', whose masses depend strongly on the functional, and whose real carriers often hop as small polarons."}}, "run_times": {"this_property": ["r²SCAN single point with band energies, 4 runs (12 atoms, 256 k-points, spin-polarised): from 13 s (bands at 121 k-points) to 23 s (bands at 320 k-points) on 16 vCPUs (Intel Xeon), summing to 68 s.", "BoltzTraP2, band interpolation and Boltzmann transport (12 atoms, 4 bands, 161 irreducible k-points): 5 s on 4 vCPUs (AMD EPYC).", "Together these used 18 vCPU-minutes."]}}